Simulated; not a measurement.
{"series": "Ir (in place of Cu) paired with another guest in Cu", "what_changes": "the other guest", "about": "These values are gathered from the members' own records, and the series may have further members that aren't given here. A pair of members is compared in the methods that have both. The methods disagree on it if two put it in opposite orders, each by more than any stated margin, and it's otherwise too close to tell if one is within that margin. Signs are counted likewise. A percentage is null where the mean size is within the margin. Agreement between methods doesn't show that they're right.", "quantities": [{"quantity": "the greatest binding energy among the forms calculated, positive where the two attract, in eV", "methods_and_checks": ["Plane-wave PAW DFT in VASP 6.6.1, at 0 K and with no zero-point energy, in one periodic supercell of the ideal crystal. The learned potential PET-MAD proposed starts, and r²SCAN relaxed them. PBEsol and RPBE are single points on those structures, scaled to each one's own volume, and might themselves prefer others. All three share r²SCAN's corrections for a denser k-mesh and for elastic images. Against five measured pairs of substitutional metals in Cu and Ag, r²SCAN's mean error is 0.03 eV (29%), and it missed our mark on their differences, so close members may be out of order. It binds six measured pairs with interstitial guests in Nb and Ta 8 to 80% too weakly, which met our mark for two interstitials, and missed it for an interstitial with a substitutional guest. Compounds haven't been checked. In three tests in Al and Cu, a larger cell moved r²SCAN's values by 0.001 to 0.08 eV (2 to 60%)."], "members": [{"member": "C (between the sites)", "note": "r²SCAN's are 1.89 Å apart. Its own record lists doubts.", "r²SCAN": 0.494, "PBEsol": 0.496, "RPBE": 0.562}, {"member": "H (between the sites)", "note": "r²SCAN's are 1.74 Å apart.", "r²SCAN": 0.14, "PBEsol": 0.133, "RPBE": 0.196}, {"member": "N (between the sites)", "note": "r²SCAN's are 4.07 Å apart. Its own record lists doubts.", "r²SCAN": 0.004, "PBEsol": 0.023, "RPBE": 0.054}, {"member": "O (between the sites)", "note": "r²SCAN's are 4.07 Å apart.", "r²SCAN": -0.004, "PBEsol": -0.01, "RPBE": 0.002}], "agreement": {"margin": 0.02, "all methods": {"on_each_member's_sign": {"agree": 2, "disagree": 0, "too_close_to_tell": 2}, "on_each_pair's_order": {"agree": 5, "disagree": 0, "too_close_to_tell": 1}}, "PBEsol against r²SCAN": {"on_each_member's_sign": {"agree": 2, "disagree": 0, "too_close_to_tell": 2}, "on_each_pair's_order": {"agree": 5, "disagree": 0, "too_close_to_tell": 1}, "mean_difference": 0.002, "mean_absolute_difference_as_percent_of_the_mean_size": 5.3, "mean_absolute_difference_in_changes_between_members_as_percent_of_their_mean_size": 5.3}, "RPBE against r²SCAN": {"on_each_member's_sign": {"agree": 2, "disagree": 0, "too_close_to_tell": 2}, "on_each_pair's_order": {"agree": 5, "disagree": 0, "too_close_to_tell": 1}, "mean_difference": 0.045, "mean_absolute_difference_as_percent_of_the_mean_size": 28.0, "mean_absolute_difference_in_changes_between_members_as_percent_of_their_mean_size": 11.8}}}, {"quantity": "the binding energy of the closest form calculated (r²SCAN's lowest of any within 0.15 Å of the least distance), positive where the two attract, in eV", "methods_and_checks": ["Plane-wave PAW DFT in VASP 6.6.1, at 0 K and with no zero-point energy, in one periodic supercell of the ideal crystal. The learned potential PET-MAD proposed starts, and r²SCAN relaxed them. PBEsol and RPBE are single points on those structures, scaled to each one's own volume, and might themselves prefer others. All three share r²SCAN's corrections for a denser k-mesh and for elastic images. Against five measured pairs of substitutional metals in Cu and Ag, r²SCAN's mean error is 0.03 eV (29%), and it missed our mark on their differences, so close members may be out of order. It binds six measured pairs with interstitial guests in Nb and Ta 8 to 80% too weakly, which met our mark for two interstitials, and missed it for an interstitial with a substitutional guest. Compounds haven't been checked. In three tests in Al and Cu, a larger cell moved r²SCAN's values by 0.001 to 0.08 eV (2 to 60%)."], "members": [{"member": "C (between the sites)", "note": "r²SCAN's are 1.89 Å apart. Its own record lists doubts.", "r²SCAN": 0.494, "PBEsol": 0.496, "RPBE": 0.562}, {"member": "H (between the sites)", "note": "r²SCAN's are 1.74 Å apart.", "r²SCAN": 0.14, "PBEsol": 0.133, "RPBE": 0.196}, {"member": "N (between the sites)", "note": "r²SCAN's are 1.95 Å apart. Its own record lists doubts.", "r²SCAN": -0.022, "PBEsol": 0.023, "RPBE": 0.054}, {"member": "O (between the sites)", "note": "r²SCAN's are 2.08 Å apart.", "r²SCAN": -0.499, "PBEsol": -0.46, "RPBE": -0.438}], "agreement": {"margin": 0.02, "all methods": {"on_each_member's_sign": {"agree": 3, "disagree": 1}, "on_each_pair's_order": {"agree": 6, "disagree": 0}}, "PBEsol against r²SCAN": {"on_each_member's_sign": {"agree": 3, "disagree": 1}, "on_each_pair's_order": {"agree": 6, "disagree": 0}, "mean_difference": 0.0197, "mean_absolute_difference_as_percent_of_the_mean_size": 8.1, "mean_absolute_difference_in_changes_between_members_as_percent_of_their_mean_size": 6.1}, "RPBE against r²SCAN": {"on_each_member's_sign": {"agree": 3, "disagree": 1}, "on_each_pair's_order": {"agree": 6, "disagree": 0}, "mean_difference": 0.0653, "mean_absolute_difference_as_percent_of_the_mean_size": 22.6, "mean_absolute_difference_in_changes_between_members_as_percent_of_their_mean_size": 2.1}}}]}